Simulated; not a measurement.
{"material": "amorphous SiO₂/largely crystalline HfO₂ with an oxide layer of 50% Ba and 50% Nd", "family": "dipole layers between amorphous silica and largely crystalline hafnia", "design": {"dopant": "Ba", "codopant": "Nd", "share": 50}, "added_cations_1e14_per_cm2": {"Ba": 3.63, "Nd": 3.63}, "method": "Learned potentials made this structure. NEP89 quenched the two films, and PET-MAD relaxed them, and then, with every mass set to 25 u, melted the middle of the stack at 5000 K, held it at 3200 K for 4.5 ps, cooled it to 1400 K in 9 ps and then to 100 K, and relaxed it. r²SCAN in our DFT code at 500 eV (PAW, Γ point, dipole correction) then relaxed it for up to 12 steps, towards 0.12 eV/Å. Atoms tagged 0 stayed where the potentials put them, and those tagged 2 moved as one body. The undoped stacks' and crystalline oxides' values were calculated beforehand in our DFT code, with the same PAW files. A threshold shift is the vacuum step of a blank, which is the same stack with a layer of HfO₂, less this stack's. The learned potential is poor for open 4f shells, so it melted La in place of Nd, and only the DFT relaxation tells the two apart. There Nd is trivalent, with its 4f electrons held in the core, so their levels are left out of the gap.", "check_against_measurements": "This method missed its check: for six elements, differences between mean shifts were 0.32 V off, where 0.25 was allowed and predicting no change gives 0.44. That supports a large change's direction, and not its size. The other quantities are unchecked. No measured shift was compared for Ba. No measured shift was compared for Nd.", "limits": "There is no silicon channel, gate metal or fixed charge, and the layer was put at the interface by hand. The potentials have no explicit long-range electrostatics. PET-MAD's energies favour large dipoles more than r²SCAN's do, so it probably exaggerates differences between layers. The slab's free faces can set its gap. The melt's height is fixed by an assumed volume for each oxide, which the added thickness mostly repeats.", "note": "This is one small glass. Its step scatters from glass to glass by 0.6 to 1.2 V, depending on the layer, so only the mean of many is a prediction. A state's shares are as our DFT code divides it among the atoms, and another division would give other shares.", "caution": "Some of these results are doubtful; see the notes after them.", "zero_of_the_shifts": "The blank only adds HfO₂ to HfO₂, which should shift nothing, yet its vacuum step lies 0.26 ± 0.05 V from that of the stack with no layer, for an unknown cause. So the zero of these shifts is unsure by about that much, and those from the blank were mostly more negative than the measured ones.", "threshold_shift_of_all_cells_V": {"mean": -1.04, "standard_error": 0.076, "cells": 128, "mean_from_the_stack_with_no_layer": -0.775}, "r2SCAN": {"vacuum_step_hafnia_less_silica_eV": -0.689, "slab_gap_eV": 4.285, "highest_filled_state_shares": {"O": 0.93, "Si": 0.0, "Hf": 0.02, "Ba": 0.01, "Nd": 0.04}, "lowest_empty_state_shares": {"O": 0.53, "Si": 0.01, "Hf": 0.35, "Ba": 0.07, "Nd": 0.04}, "threshold_shift_V": -0.262, "largest_force_left_eV_per_angstrom": 0.112, "dopants": {"Ba": {"effective_coordination_number": 6.53, "oxygen_bond_angstrom": 2.739, "share_of_its_oxygens_on_Si": 0.1, "share_of_its_oxygens_on_Hf": 0.86}, "Nd": {"effective_coordination_number": 5.85, "oxygen_bond_angstrom": 2.405, "share_of_its_oxygens_on_Si": 0.39, "share_of_its_oxygens_on_Hf": 0.56}}, "Si_O_Si_bridges": 45, "oxygens_on_one_Si": 6, "O_O_bonds": 0}, "structure_from_the_learned_potentials": {"cell_angstrom": [10.5, 10.5, 29.0], "elements": "O O O O Si O O Si O O O Si O O Si O O Si O O O O O O O O O O Si O Si O Si O O Si O Si O O O O Si O Si O O Si O O Si Si Si O O Si O O O O O Si Si O Si Si O Si Si Si O O O O O O O O O O Hf Hf Hf Hf Hf O Hf O O Hf Hf O O O O O O O O Hf O O O Hf Hf O Hf O O Hf Hf O Hf O O Hf O O O O O O Hf O O Hf Hf Hf O O Hf Hf Hf O Hf O O O O O O O O O O Ba O Nd O Nd O O O O O Ba Nd O Nd Ba O Ba", "tags": "010000101011000010001100101101100111011101101010101010001111111000110110212121212221211122121222221122121221111222212111122112112111222211111221111111111111111111", "positions_angstrom": [[1.927, 1.31, 7.481], [7.332, 9.04, 12.059], [3.949, 4.829, 5.71], [0.362, 1.265, 5.36], [1.901, 1.433, 5.848], [4.692, 8.739, 5.226], [6.276, 6.373, 11.971], [2.369, 4.428, 5.84], [0.856, 1.411, 12.31], [0.579, 6.617, 7.284], [0.736, 6.172, 12.023], [4.766, 5.637, 12.143], [9.398, 4.539, 7.061], [5.057, 4.369, 7.911], [8.849, 8.543, 5.906], [2.846, 0.21, 5.334], [0.815, 9.332, 11.815], [0.757, 1.27, 8.598], [10.086, 7.746, 5.185], [2.122, 8.178, 5.705], [9.171, 0.405, 11.526], [8.752, 5.648, 11.343], [7.41, 8.107, 5.273], [7.438, 3.297, 8.286], [5.255, 2.57, 9.653], [5.612, 6.641, 6.52], [4.792, 7.971, 9.405], [2.214, 8.052, 9.996], [5.364, 5.053, 6.48], [10.426, 3.777, 11.599], [3.854, 2.799, 12.573], [6.166, 9.104, 7.344], [8.04, 3.655, 6.809], [2.453, 3.307, 11.884], [0.088, 5.192, 9.406], [8.629, 8.299, 9.064], [9.86, 1.13, 7.793], [10.44, 0.079, 12.446], [4.305, 1.439, 11.747], [0.972, 2.389, 9.731], [2.357, 2.89, 5.287], [7.978, 9.707, 9.533], [7.324, 6.059, 10.738], [6.804, 4.389, 5.999], [1.076, 2.667, 11.322], [1.598, 4.3, 7.296], [3.93, 8.536, 11.963], [5.981, 8.136, 6.036], [6.758, 0.975, 11.133], [1.528, 5.65, 5.085], [5.297, 1.198, 10.475], [9.491, 1.085, 6.206], [6.07, 3.762, 8.999], [8.904, 10.156, 5.754], [3.611, 9.394, 7.532], [0.962, 7.053, 5.767], [4.935, 4.014, 12.24], [10.07, 8.13, 9.808], [7.624, 7.132, 9.57], [0.949, 10.351, 9.397], [6.535, 4.825, 10.086], [7.775, 10.194, 11.084], [3.7, 7.717, 10.594], [8.875, 8.168, 7.48], [4.966, 9.235, 8.423], [0.256, 5.11, 7.799], [1.57, 6.16, 14.927], [10.326, 5.358, 11.008], [3.306, 9.262, 5.933], [0.907, 8.956, 10.199], [5.01, 0.018, 9.424], [8.444, 2.309, 5.986], [2.637, 6.486, 23.852], [2.901, 2.304, 19.324], [2.633, 1.237, 23.855], [3.959, 8.526, 15.374], [6.135, 8.926, 23.911], [9.608, 5.344, 20.206], [4.382, 1.276, 21.901], [9.713, 5.122, 17.2], [9.636, 5.115, 22.381], [4.385, 2.529, 23.485], [0.886, 7.778, 23.483], [9.827, 3.103, 17.09], [7.884, 7.779, 23.483], [8.179, 8.275, 19.49], [0.847, 5.335, 19.072], [9.65, 0.301, 20.227], [7.884, 1.279, 21.9], [0.885, 2.528, 23.484], [1.186, 1.377, 19.742], [2.636, 8.927, 23.915], [6.22, 5.352, 20.222], [0.887, 4.0, 22.095], [0.881, 1.278, 21.899], [2.635, 3.678, 23.913], [9.634, 6.483, 23.853], [7.882, 6.528, 21.898], [1.248, 8.638, 15.847], [9.733, 9.285, 18.692], [6.133, 6.485, 23.853], [9.635, 3.674, 23.906], [2.618, 10.439, 20.266], [2.637, 10.365, 22.386], [7.726, 1.216, 19.665], [6.135, 1.236, 23.855], [6.135, 5.115, 22.382], [9.446, 6.588, 15.023], [8.182, 0.114, 18.076], [8.014, 6.403, 19.802], [4.374, 0.992, 19.7], [7.885, 9.252, 22.095], [6.135, 10.365, 22.385], [9.636, 8.923, 23.906], [6.136, 3.677, 23.91], [6.447, 3.992, 18.315], [4.383, 6.526, 21.896], [9.261, 8.648, 16.811], [6.426, 3.952, 16.362], [0.537, 3.202, 18.765], [4.289, 7.542, 18.571], [4.385, 4.0, 22.096], [4.385, 7.777, 23.483], [7.307, 5.907, 17.972], [4.266, 0.255, 17.849], [7.885, 2.529, 23.484], [8.973, 10.267, 15.612], [4.29, 5.988, 19.688], [4.385, 9.25, 22.096], [2.496, 5.303, 20.226], [0.326, 6.99, 16.43], [7.901, 5.616, 15.882], [9.637, 10.365, 22.383], [0.889, 9.251, 22.096], [2.635, 5.114, 22.383], [7.884, 4.001, 22.094], [6.168, 10.471, 20.236], [8.927, 1.68, 15.967], [5.904, 2.338, 19.359], [10.102, 10.208, 13.954], [4.513, 4.618, 18.285], [9.635, 1.233, 23.856], [0.884, 6.526, 21.898], [0.319, 7.507, 18.621], [0.815, 0.167, 18.168], [6.327, 8.871, 17.44], [8.252, 2.932, 18.627], [2.189, 7.962, 13.696], [4.194, 6.277, 13.487], [2.747, 9.049, 17.499], [8.484, 4.16, 14.655], [7.155, 10.086, 15.036], [3.849, 6.104, 10.882], [0.811, 3.144, 15.803], [1.845, 5.863, 17.482], [3.057, 2.528, 16.65], [0.159, 4.628, 14.018], [6.527, 6.896, 15.356], [5.827, 8.386, 13.685], [4.106, 5.867, 15.971], [3.91, 2.576, 14.148], [6.806, 2.332, 14.3]]}, "structure_after_r2SCAN": {"cell_angstrom": [10.5, 10.5, 29.0], "elements": "O O O O Si O O Si O O O Si O O Si O O Si O O O O O O O O O O Si O Si O Si O O Si O Si O O O O Si O Si O O Si O O Si Si Si O O Si O O O O O Si Si O Si Si O Si Si Si O O O O O O O O O O Hf Hf Hf Hf Hf O Hf O O Hf Hf O O O O O O O O Hf O O O Hf Hf O Hf O O Hf Hf O Hf O O Hf O O O O O O Hf O O Hf Hf Hf O O Hf Hf Hf O Hf O O O O O O O O O O Ba O Nd O Nd O O O O O Ba Nd O Nd Ba O Ba", "tags": "010000101011000010001100101101100111011101101010101010001111111000110110212121212221211122121222221122121221111222212111122112112111222211111221111111111111111111", "positions_angstrom": [[1.927, 1.31, 7.481], [7.186, 8.976, 12.019], [3.949, 4.829, 5.71], [0.362, 1.265, 5.36], [1.901, 1.433, 5.848], [4.692, 8.739, 5.226], [6.216, 6.324, 11.932], [2.369, 4.428, 5.84], [0.747, 1.355, 12.324], [0.579, 6.617, 7.284], [0.748, 6.115, 11.984], [4.706, 5.562, 12.024], [9.398, 4.539, 7.061], [5.057, 4.369, 7.911], [8.849, 8.543, 5.906], [2.846, 0.21, 5.334], [0.854, 9.282, 11.78], [0.757, 1.27, 8.598], [10.086, 7.746, 5.185], [2.122, 8.178, 5.705], [9.124, 0.274, 11.527], [8.734, 5.632, 11.355], [7.41, 8.107, 5.273], [7.438, 3.297, 8.286], [5.265, 2.542, 9.629], [5.612, 6.641, 6.52], [4.795, 7.958, 9.382], [2.198, 8.016, 9.905], [5.364, 5.053, 6.48], [10.359, 3.726, 11.569], [3.822, 2.746, 12.551], [6.166, 9.104, 7.344], [8.04, 3.655, 6.809], [2.364, 3.251, 11.974], [0.061, 5.171, 9.396], [8.608, 8.29, 9.062], [9.86, 1.13, 7.793], [10.406, -0.039, 12.434], [4.214, 1.4, 11.677], [0.986, 2.368, 9.746], [2.357, 2.89, 5.287], [7.915, 9.68, 9.52], [7.309, 6.04, 10.728], [6.804, 4.389, 5.999], [1.019, 2.606, 11.342], [1.598, 4.3, 7.296], [3.871, 8.439, 11.923], [5.981, 8.136, 6.036], [6.72, 0.947, 11.161], [1.528, 5.65, 5.085], [5.275, 1.184, 10.464], [9.491, 1.085, 6.206], [6.067, 3.748, 8.992], [8.904, 10.156, 5.754], [3.611, 9.394, 7.532], [0.962, 7.053, 5.767], [4.873, 3.948, 12.134], [10.049, 8.134, 9.802], [7.627, 7.093, 9.548], [0.946, 10.339, 9.375], [6.538, 4.793, 10.087], [7.698, 10.126, 11.086], [3.67, 7.665, 10.529], [8.875, 8.168, 7.48], [4.966, 9.235, 8.423], [0.256, 5.11, 7.799], [1.557, 5.908, 14.791], [10.301, 5.326, 10.994], [3.306, 9.262, 5.933], [0.91, 8.936, 10.161], [5.0, 0.008, 9.415], [8.444, 2.309, 5.986], [2.488, 6.1, 23.622], [2.767, 1.961, 19.19], [2.484, 0.85, 23.625], [3.881, 8.266, 15.264], [5.986, 8.54, 23.681], [9.477, 4.975, 20.004], [4.233, 0.89, 21.671], [9.648, 4.962, 17.18], [9.486, 4.728, 22.15], [4.236, 2.143, 23.255], [0.737, 7.392, 23.252], [9.66, 2.868, 16.733], [7.735, 7.393, 23.252], [8.127, 7.902, 19.342], [0.705, 4.957, 18.837], [9.512, -0.043, 20.0], [7.735, 0.892, 21.67], [0.736, 2.142, 23.253], [1.03, 1.04, 19.515], [2.486, 8.54, 23.684], [6.072, 4.974, 19.986], [0.737, 3.614, 21.864], [0.732, 0.891, 21.669], [2.486, 3.291, 23.682], [9.484, 6.097, 23.623], [7.733, 6.142, 21.668], [1.13, 8.387, 15.685], [9.656, 8.907, 18.521], [5.984, 6.099, 23.622], [9.486, 3.288, 23.676], [2.473, 10.066, 20.028], [2.488, 9.978, 22.156], [7.602, 0.859, 19.403], [5.986, 0.85, 23.625], [5.986, 4.729, 22.152], [9.411, 6.222, 14.849], [8.079, -0.272, 17.834], [7.896, 6.04, 19.612], [4.234, 0.63, 19.497], [7.735, 8.865, 21.865], [5.986, 9.979, 22.155], [9.486, 8.537, 23.676], [5.986, 3.29, 23.679], [6.304, 3.658, 18.129], [4.234, 6.14, 21.666], [9.133, 8.192, 16.672], [6.323, 3.726, 16.166], [0.419, 2.851, 18.471], [4.128, 7.203, 18.399], [4.236, 3.613, 21.865], [4.235, 7.391, 23.252], [7.141, 5.622, 17.784], [4.11, -0.079, 17.64], [7.736, 2.143, 23.253], [8.874, 9.869, 15.531], [4.114, 5.617, 19.469], [4.236, 8.863, 21.866], [2.353, 4.898, 20.021], [0.294, 6.684, 16.274], [7.842, 5.382, 15.828], [9.487, 9.978, 22.153], [0.74, 8.865, 21.866], [2.486, 4.728, 22.152], [7.735, 3.615, 21.864], [6.041, 10.104, 19.989], [8.887, 1.271, 15.836], [5.768, 1.958, 19.088], [10.052, 9.988, 13.901], [4.365, 4.242, 18.073], [9.486, 0.846, 23.625], [0.735, 6.139, 21.668], [0.347, 7.256, 18.457], [0.717, -0.202, 17.963], [6.171, 8.523, 17.325], [8.113, 2.586, 18.351], [2.147, 7.757, 13.62], [4.08, 6.182, 13.349], [2.61, 8.73, 17.396], [8.648, 3.717, 14.968], [7.052, 9.757, 14.931], [3.828, 6.04, 10.743], [0.747, 2.959, 15.58], [1.803, 5.558, 17.332], [2.908, 2.243, 16.563], [0.134, 4.443, 13.909], [6.489, 6.612, 15.154], [5.716, 8.164, 13.627], [4.056, 5.542, 15.791], [3.967, 2.492, 14.111], [6.788, 1.986, 14.283]]}, "notes_on_the_results": {"known_limit": "Where our DFT code holds a lanthanide's 4f shell in the core, it uses pslibrary's PAW files with an added f projector. That projector was set by agreement with VASP, so a repeat in VASP isn't wholly independent. "}, "run_times": ["melt and quench of 2 cells with the learned potential PET-MAD, 64 runs (162 atoms): 2,136 to 4,537 s each on 4 vCPUs (AMD EPYC, Intel Xeon).", "r²SCAN relaxation in our DFT code, 128 runs (162 atoms): 134 to 1,223 s each on 16 vCPUs (AMD EPYC, Intel Xeon).", "HSE06 single point in our DFT code, 4 runs (162 atoms): 414 to 756 s each on 16 vCPUs (AMD EPYC, Intel Xeon)."]}